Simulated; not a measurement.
{"formula": "YZrCo8B2", "space_group": "Cmmm", "property": "plasma frequency and Fermi velocity", "method": {"name": "r²SCAN", "program": "The DFT code and BoltzTraP2 26.3.1", "known_error": "In our tests on 28 metals, its plasma frequencies missed the measured ones by 13% in the median and were mostly too high, most of all in the magnets Fe and FeSn, at 1.7 and 2.6 times the measured."}, "notes": ["BoltzTraP2 interpolated the bands from 6188 irreducible k-points. The sums over the Fermi surface are at 300 K, without spin–orbit coupling. The plasma frequency is Drude's, unscreened. All electrons are taken to have one mean free path λ, which isn't calculated. Correlations that make electrons heavier are left out.", "These are the figures of the magnetic order that is given, and can change much with that order.", "The remaining notes are on the crystal's structure and ground state.", "r²SCAN puts the magnetic metals Cr, Fe and Co too low in energy beside many of their compounds, so one that has been made can seem unstable, most of all where that element is among its competing phases.", "r²SCAN can give a metal moments that are too large, or that the real one lacks, and can choose the wrong order."], "values": {"plasma_frequency_eV": 1.99, "rms_fermi_velocity_1e5_m_per_s": 1.57, "resistivity_times_mean_free_path_1e-16_ohm_m2": 21.4, "lowest_plasma_frequency_eV": 1.83, "highest_plasma_frequency_eV": 2.2, "resistivity_times_mean_free_path_along_best_axis_1e-16_ohm_m2": 17.3, "resistivity_times_mean_free_path_along_worst_axis_1e-16_ohm_m2": 26.1}, "structure": {"cell": {"a": 5.025, "b": 8.43, "c": 6.802}, "sites": [["Y", "2a", 0, 0, 0], ["Zr", "2d", 0, 0, 0.5], ["Co", "4i", 0, 0.3311, 0], ["Co", "4l", 0, 0.5, 0.2825], ["Co", "8m", 0.25, 0.25, 0.2892], ["B", "4j", 0, 0.3328, 0.5]], "relaxed_in": "r²SCAN", "starting_structure": "a calculated one, made by putting other elements into a structure from the Materials Project or the Crystallography Open Database and relaxing it with the learned potential PET-OMat"}, "ground_state": {"method": "r²SCAN", "program": "dft", "energy_above_hull_meV_per_atom": 91, "magnetic_order": "antiferromagnetic"}, "notes_on_the_results": {"notes": ["The plasma frequency is 2.20 eV along a, 1.93 along c and 1.83 along b, with a root mean square of 1.99. On their own k-mesh, these sums have 0.75 states per eV and atom at the Fermi level.", "The resistivity times λ is 17.3 × 10⁻¹⁶ Ω m² along a, 22.7 along c and 26.1 along b, with a harmonic mean of 21.4."]}, "run_times": {"this_property": ["r²SCAN single point with band energies, 51 runs (24 atoms, 336 k-points, spin-polarised): from 74 s (bands at 164 k-points) to 2.7 min (bands at 258 k-points) on 16 vCPUs (AMD EPYC), summing to 1.8 h.", "BoltzTraP2, band interpolation and Boltzmann transport, 5 runs (24 atoms, 28 bands): from 6 s (62 irreducible k-points) to 40 s (2,288 irreducible k-points) on 4 vCPUs, summing to 81 s.", "BoltzTraP2, band interpolation and Boltzmann transport (24 atoms, 28 bands, 6,188 irreducible k-points): 2.4 min on 32 vCPUs (AMD EPYC).", "Together these used 31 vCPU-hours."]}}